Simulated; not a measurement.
{"material": "A stack of α-In₂Se₃ (fourfold side down), α-In₂Se₃ (fourfold side up) and α-In₂Se₃ (fourfold side down), from the bottom, stacked as AbBcA BaCcB CaAbC", "series": ["3 layers of α-In₂Se₃: the stacking changes"], "method": "Plane-wave PAW DFT in VASP, with static nuclei and a dipole correction, for a free-standing stack. It's relaxed in r²SCAN+rVV10 at 380 eV and 9×9 k-points, and again in each of rev-vdW-DF2, optB86b-vdW and LDA, on that method's own lattice. The lattice is the lone layer's. HSE06-D3(BJ) gives single points on the r²SCAN+rVV10 structures, at 350 eV and 6×6 k-points. Levels are generalised Kohn–Sham ones, on the mesh and the lines of symmetry, or for HSE06 on its mesh and at the main method's edges and valleys. Spin–orbit coupling is left out unless it's named, and starts with spin were tried in r²SCAN+rVV10. Each layer's type of structure is assumed, and it may never have been made in that form. The stacking is chosen, and keeps its threefold symmetry. It needn't be the lowest. The FFT grids are set by hand, so that compared runs share them, and VASP warns wherever one is under its accurate size.", "definitions": "A stacking's letters are its planes' sites from the bottom, with capitals for the anions and a space between layers. Two layers are parallel if the sites run the same way from the first plane of each to its second. The binding energy is against the layers alone on the same lattice, per area of one interface, and a spacing is between the facing planes of atoms. The potential's step is the electrostatic potential in the vacuum above less that below, and so is positive where the dipole points up. An electron's vacuum level is that much higher below than above. The polarisation is the dipole per area, which is ε₀ times the step. The moved electrons are those that cross the middle of a gap as the layers are put together.", "known_errors": ["Against measurements, r²SCAN+rVV10's mean absolute error, as a share of their mean, is 16% for the steps of BN's and four dichalcogenides' parallel stacks of 2 to 6 layers (chiefly Wang et al., arXiv:2108.07659, and Cao et al., arXiv:2407.20303; 14 values, mostly too low; 18% in changes between like cases, with 13 of 16 the right way; mark met); 0.3% for hexagonal layers' lattice constants, against their bulk crystals' (11 values, mostly too high; 2.2% in changes between like cases, with 53 of 53 the right way; mark met); 1.6% for the distances between layers' middles, against their bulk crystals' (13 values, mostly too high; 3.4% in changes between like cases, with 67 of 67 the right way; mark met). The marks are our own, and were set beforehand.", "r²SCAN+rVV10's steps are 10% off measured ones in bilayers and 20% in thicker stacks, for BN and dichalcogenides. It puts MoS₂'s above those of WS₂, MoSe₂ and WSe₂, where the one study of all four puts it lowest.", "The LDA has no long-range dispersion. Its binding energies in an early sample of bilayers differ from r²SCAN+rVV10's by 34% (144 cases, mostly below, and 50% at worst).", "Band edges and gaps weren't checked against measurements. These methods' gaps, HSE06's included, are usually under a free layer's quasiparticle gap."], "layers": [{"layer": "α-In₂Se₃ (fourfold side down)", "structure": "of α-In₂Se₃'s type", "r²SCAN+rVV10": {"own_lattice_constant_A": 4.028, "strain_percent": 0.0, "size_of_its_own_step_V": 1.364}}, {"layer": "α-In₂Se₃ (fourfold side up)", "structure": "of α-In₂Se₃'s type", "r²SCAN+rVV10": {"own_lattice_constant_A": 4.028, "strain_percent": 0.0, "size_of_its_own_step_V": 1.364}}], "each_layer_against_the_one_below": ["antiparallel", "antiparallel"], "lattice_constant_A": {"r²SCAN+rVV10": 4.028, "rev-vdW-DF2": 4.057, "optB86b-vdW": 4.047, "LDA": 3.982}, "binding_energy_meV_per_A2": {"r²SCAN+rVV10": 15.64, "LDA": 10.79}, "spacings_from_the_bottom_A": {"r²SCAN+rVV10": [3.067, 3.131], "rev-vdW-DF2": [2.923, 3.027], "optB86b-vdW": [2.926, 3.026], "LDA": [2.785, 2.889]}, "potential's_step_mV": {"r²SCAN+rVV10": -1345.7, "rev-vdW-DF2": -1143.7, "optB86b-vdW": -1156.5, "LDA": -1242.0, "HSE06-D3(BJ)": -1383.8}, "methods_agree_on_its_sign": "yes", "polarisation_pC_per_m": {"r²SCAN+rVV10": -11.915, "rev-vdW-DF2": -10.127, "optB86b-vdW": -10.24, "LDA": -10.997, "HSE06-D3(BJ)": -12.252}, "rise_of_the_mean_potential_at_the_atoms_from_each_layer_to_the_next_mV": {"r²SCAN+rVV10": [23.9, -13.9], "rev-vdW-DF2": [38.4, -30.3], "rev-vdW-DF2 with spin–orbit coupling": [38.8, -29.9], "optB86b-vdW": [36.7, -29.5], "LDA": [43.8, -39.3], "HSE06": [19.4, -9.1]}, "electrons_moved_up_across_each_gap_1e12_per_cm2": {"r²SCAN+rVV10": [-0.66, 0.39]}, "gap_eV": {"r²SCAN+rVV10": 0.851, "LDA": 0.34, "HSE06": 1.197}, "valence_and_conduction_edges_against_the_vacuum_above_eV": {"r²SCAN+rVV10": [-6.652, -5.802], "LDA": [-6.394, -6.054], "HSE06": [-6.896, -5.7]}, "their_places": {"r²SCAN+rVV10": ["0.30 of the way from Γ to M, with 56%, 44% and 0% on the layers from the bottom", "Γ, with 13%, 44% and 43% on the layers from the bottom"], "rev-vdW-DF2 with spin–orbit coupling": ["Γ, with 59%, 41% and 0% on the layers from the bottom", "Γ, with 18%, 41% and 40% on the layers from the bottom"], "HSE06": ["0.30 of the way from Γ to M, with 54%, 46% and 0% on the layers from the bottom", "Γ, with 12%, 45% and 43% on the layers from the bottom"]}, "r²SCAN+rVV10_structure": {"cell_A": [[3.4881, -2.0138, 0.0], [3.4881, 2.0138, 0.0], [0.0, 0.0, 41.0]], "fractional_positions": {"Se": "0.0000 0.0000 0.1776; 0.3333 0.3333 0.2692; 0.0000 0.0000 0.3423; 0.3333 0.3333 0.4172; 0.6667 0.6667 0.4903; 0.3333 0.3333 0.5818; 0.6667 0.6667 0.6582; 0.0000 0.0000 0.7497; 0.6667 0.6667 0.8229", "In": "0.3333 0.3333 0.2080; 0.6667 0.6667 0.3103; 0.0000 0.0000 0.4492; 0.6667 0.6667 0.5515; 0.0000 0.0000 0.6885; 0.3333 0.3333 0.7908"}}, "run_times": ["r²SCAN+rVV10 relaxation in VASP, 3 runs (5 atoms): 115 to 306 s each on 8 vCPUs (AMD EPYC, Intel Xeon).", "r²SCAN+rVV10 relaxation in VASP (15 atoms): 1,628 s on 16 vCPUs (AMD EPYC).", "r²SCAN+rVV10 single point and bands in VASP (15 atoms): 1,253 s on 32 vCPUs (AMD EPYC).", "rev-vdW-DF2 relaxation in VASP, 3 runs (5 to 15 atoms): 144 to 766 s each on 8 vCPUs (AMD EPYC).", "rev-vdW-DF2 single point and bands in VASP (15 atoms): 719 s on 16 vCPUs (AMD EPYC).", "rev-vdW-DF2 single point and bands with spin–orbit coupling in VASP (15 atoms): 2,594 s on 32 vCPUs (AMD EPYC).", "optB86b-vdW relaxation in VASP, 3 runs (5 to 15 atoms): 130 to 705 s each on 8 vCPUs (AMD EPYC, Intel Xeon).", "optB86b-vdW single point and bands in VASP (15 atoms): 649 s on 16 vCPUs (AMD EPYC).", "LDA relaxation in VASP, 3 runs (5 to 15 atoms): 52 to 535 s each on 8 vCPUs (AMD EPYC, Intel Xeon).", "LDA single point and bands in VASP (15 atoms): 279 s on 16 vCPUs (AMD EPYC).", "r²SCAN+rVV10 single points with spin in VASP (15 atoms): 1,639 s on 16 vCPUs (AMD EPYC).", "r²SCAN+rVV10 single points of the layers, together and alone, in VASP (15 atoms): 796 s on 16 vCPUs (AMD EPYC).", "HSE06-D3(BJ) single point in VASP (15 atoms): 2,916 s on 32 vCPUs (AMD EPYC)."]}